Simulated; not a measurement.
{"formula": "Pb3Bi(PO4)3", "space_group": "Cc", "property": "relaxed structure and ground state", "method": {"name": "LAK", "program": "VASP 6.6.1", "in_general": "The crystal is relaxed with density functional theory in VASP, a plane-wave PAW code, using LAK, a meta-GGA functional, with spin. DFT starts from a learned potential's guess (PET-MAD or PET-OMat) where that lies near the starting structure, and from the starting structure too where the guess goes far. A few collinear magnetic orders are tried wherever a moment survives, and the relaxation keeps the starting symmetry unless such an order lowers it. All this is at 0 K, for perfectly ordered crystals, without zero-point energy, spin–orbit coupling, a Hubbard U or long-range dispersion forces. VASP gives the energies, forces and stresses, and our own optimiser moves the atoms and the cell, with the stress corrected for the finite cutoff.", "caveats": ["Spin–orbit coupling, which is left out, may narrow this gap. In our tests on 266 insulators with bismuth, pooled over methods from PBE and r²SCAN to hybrids and G₀W₀, it took 0.45 eV off the gap in the median, and up to 1.7.", "The real crystal is cubic, with Pb and Bi mixed on one site. This is an ordered model of it."]}, "structure": {"cell": {"a": 10.525, "b": 14.855, "c": 9.102, "beta": 125.25}, "sites": [["Pb", "4a", 0, 0.004, 0], ["Pb", "4a", 0.0812, 0.4287, 0.8611], ["Pb", "4a", 0.1089, 0.2517, 0.2058], ["Bi", "4a", 0.3337, 0.1672, 0.8553], ["P", "4a", 0.2508, 0.3699, 0.608], ["P", "4a", 0.3145, 0.0617, 0.4832], ["P", "4a", 0.4468, 0.3099, 0.2257], ["O", "4a", 0.0454, 0.1279, 0.6912], ["O", "4a", 0.0815, 0.3446, 0.4485], ["O", "4a", 0.1581, 0.0756, 0.3024], ["O", "4a", 0.2548, 0.4032, 0.7699], ["O", "4a", 0.2735, 0.3353, 0.1047], ["O", "4a", 0.2913, 0.0716, 0.6367], ["O", "4a", 0.3052, 0.4445, 0.5397], ["O", "4a", 0.3513, 0.2842, 0.6596], ["O", "4a", 0.3757, 0.0359, 0.0003], ["O", "4a", 0.4371, 0.1276, 0.5086], ["O", "4a", 0.4657, 0.2119, 0.1831], ["O", "4a", 0.5056, 0.32, 0.4236]], "relaxed_in": "LAK", "starting_structure": "a calculated one from the Materials Project", "before_relaxation": {"space_group": "Cc", "cell": {"a": 10.587, "b": 14.959, "c": 9.133, "beta": 125.32}, "sites": [["Pb", "4a", 0, 0.0028, 0], ["Pb", "4a", 0.0849, 0.427, 0.8633], ["Pb", "4a", 0.1113, 0.2498, 0.2033], ["Bi", "4a", 0.339, 0.1659, 0.8565], ["P", "4a", 0.2539, 0.3718, 0.611], ["P", "4a", 0.3186, 0.0629, 0.4808], ["P", "4a", 0.4476, 0.31, 0.2259], ["O", "4a", 0.0512, 0.1249, 0.7032], ["O", "4a", 0.0855, 0.3457, 0.4472], ["O", "4a", 0.168, 0.0782, 0.293], ["O", "4a", 0.2547, 0.4061, 0.771], ["O", "4a", 0.2728, 0.3321, 0.095], ["O", "4a", 0.2838, 0.076, 0.6251], ["O", "4a", 0.3099, 0.4476, 0.5456], ["O", "4a", 0.3568, 0.2863, 0.668], ["O", "4a", 0.3775, 0.0361, 0.0036], ["O", "4a", 0.448, 0.1262, 0.515], ["O", "4a", 0.4724, 0.2127, 0.1838], ["O", "4a", 0.4931, 0.3193, 0.42]]}}, "values": {"volume_Å3_per_atom": 15.29, "density_g_per_cm3": 6.38, "formation_energy_eV_per_atom": -2.149, "band_gap_eV": 4.28, "least_direct_gap_eV": 4.34, "magnetic_order": "none"}, "notes_on_the_results": {"notes": ["Relaxed Pb₃Bi(PO₄)₃: space group Cc, 38 atoms in the primitive cell, 15.29 Å³ per atom, 6.38 g/cm³", "Neighbours: Pb1, Pb2 and Pb3 have 6 O at 2.39 to 2.79 Å [more O from 3.29 Å]. Bi has 6 O (3 at 2.24 to 2.27 and 3 at 2.55 to 2.57 Å). P1, P2 and P3 have 4 O at 1.53 to 1.56 Å. O1, O8 and O11 have 1 P at 1.55 Å, 1 Pb at 2.48 to 2.55 Å and 1 Bi at 2.55 to 2.57 Å. O2, O6 and O9 have 1 P at 1.56 Å, 1 Bi at 2.24 to 2.27 Å (P–O–Bi 142 to 146°) and 1 Pb at 2.75 to 2.79 Å. O3, O4 and O10 have 1 P at 1.53 Å and 2 Pb at 2.43 to 2.71 Å. O5, O7 and O12 have 1 P at 1.53 to 1.54 Å and 2 Pb (1 at 2.39 to 2.40 and 1 at 2.69 to 2.71 Å). The shortest Pb–Pb distance is 3.97 Å.", "Formation energy: −2.149 eV per atom, from fcc Pb (space group Fm-3m), rhombohedral Bi (space group R-3m), black P (space group Cmce; measured enthalpies usually start from red P or else from white P, which lies higher) and O₂ molecules.", "Magnetism: no moments survive from a start with parallel spins.", "Band gap (LAK): 4.28 eV, indirect, from the zone-boundary point k = (1, 0, −0.5) to a point near k = (0.05, 0.49, 0.22). The least direct gap is 4.34 eV, at a point near k = (0.04, 1, −0.44). Spin–orbit coupling, which is left out, may narrow this gap. In our tests on 266 insulators with bismuth, pooled over methods from PBE and r²SCAN to hybrids and G₀W₀, it took 0.45 eV off the gap in the median, and up to 1.7. Here k is in the reciprocal axes of the conventional cell."]}, "run_times": {"this_calculation": ["The learned potential PET-MAD, first guess at the structure, which DFT may not use (38 atoms): 12 s on 4 vCPUs (Intel Xeon).", "VASP, LAK single point (38 atoms, 2×2×2 k-mesh, spin-polarised, light settings): 19 min on 4 vCPUs (Intel Xeon).", "VASP, LAK single point (38 atoms, 36 k-points): 12 min on 16 vCPUs (AMD EPYC).", "The learned potential PET-OMat, finite-difference Hessian to precondition DFT's relaxation (38 atoms): 15 s on 4 vCPUs (Intel Xeon).", "VASP, LAK relaxation (38 atoms, 2×2×2 k-mesh, 6 steps): 22 min on 16 vCPUs (AMD EPYC).", "VASP, LAK single point with band energies (38 atoms, 3×3×3 k-mesh, bands at 157 k-points): 2.1 h on 16 vCPUs (AMD EPYC).", "Together these used 43 vCPU-hours."]}}